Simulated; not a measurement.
{"formula": "Fe9(PO4)8", "space_group": "P-1", "property": "electric field gradients and quadrupole couplings", "method": {"name": "r²SCAN+U (U = 2.5 eV on Fe)", "program": "dft", "known_error": "In our tests on 74 crystals, none a known magnet or with a U, 83 quadrupole couplings lay typically 10% from the measured ones, but small ones can be far off, and in four salts with nearly degenerate d orbitals Fe's Mössbauer splittings were mostly 1.6 to 3 times too large."}, "notes": ["The gradients are for atoms at rest. Vzz is the tensor's principal value of largest size. A coupling is the size of eQVzz/h, for the isotope's tabulated quadrupole moment Q (Stone, IAEA, INDC(NDS)-0833, 2021). A site's number counts its element's sites in the structure's order.", "The gradients are those of the magnetic state, whose order, uneven filling of the orbitals or slight distortion can give a site a gradient or an asymmetry that the structure's symmetry forbids. Where it makes a site's atoms differ, the largest is given. An NQR line leaves out the hyperfine field of that order, which would split it.", "The remaining notes are on the crystal's structure and ground state.", "In our tests on oxides, the gap in r²SCAN with a U missed measured ones by 0.5 eV on average, and was about as often too wide as too narrow.", "r²SCAN+U can choose the wrong magnetic order, or give one to a crystal that really has none."], "caution": "Some of these results are doubtful; see the notes after them.", "structure": {"cell": {"a": 8.732, "b": 8.794, "c": 9.608, "alpha": 112.72, "beta": 104.91, "gamma": 98.99}, "sites": [["Fe", "1a", 0, 0, 0], ["Fe", "1e", 0.5, 0.5, 0], ["Fe", "1f", 0.5, 0, 0.5], ["Fe", "2i", 0.164, 0.7877, 0.5169], ["Fe", "2i", 0.2086, 0.3594, 0.4198], ["Fe", "2i", 0.3157, 0.7762, 0.0727], ["P", "2i", 0.1358, 0.5465, 0.6952], ["P", "2i", 0.1622, 0.949, 0.2635], ["P", "2i", 0.3132, 0.1087, 0.8866], ["P", "2i", 0.4287, 0.6223, 0.3438], ["O", "2i", 0.0096, 0.3855, 0.2846], ["O", "2i", 0.0732, 0.3494, 0.5749], ["O", "2i", 0.0952, 0.8124, 0.0841], ["O", "2i", 0.1193, 0.1132, 0.2675], ["O", "2i", 0.1026, 0.893, 0.3741], ["O", "2i", 0.2572, 0.5839, 0.8587], ["O", "2i", 0.2257, 0.6167, 0.6017], ["O", "2i", 0.2223, 0.0375, 0.9739], ["O", "2i", 0.2286, -0.0111, 0.7019], ["O", "2i", 0.3174, 0.2936, 0.9224], ["O", "2i", 0.3517, 0.975, 0.2992], ["O", "2i", 0.3416, 0.4472, 0.3215], ["O", "2i", 0.3607, 0.763, 0.4479], ["O", "2i", 0.3851, 0.3281, 0.5719], ["O", "2i", 0.3941, 0.633, 0.1808], ["O", "2i", 0.506, 0.9001, 0.0713]], "relaxed_in": "r²SCAN+U (U = 2.5 eV on Fe)", "starting_structure": "a calculated one from the Materials Project"}, "values": {"sites": {"Fe1": {"Vzz_1e21_V_per_m2": 11.1, "asymmetry": 0.42}, "Fe2": {"Vzz_1e21_V_per_m2": -9.61, "asymmetry": 0.74}, "Fe3": {"Vzz_1e21_V_per_m2": -2.64, "asymmetry": 0.79}, "Fe4": {"Vzz_1e21_V_per_m2": 3.98, "asymmetry": 0.37}, "Fe5": {"Vzz_1e21_V_per_m2": 3.95, "asymmetry": 0.43}, "Fe6": {"Vzz_1e21_V_per_m2": 8.38, "asymmetry": 0.85}, "P1": {"Vzz_1e21_V_per_m2": 2.27, "asymmetry": 0.62}, "P2": {"Vzz_1e21_V_per_m2": 2.52, "asymmetry": 0.96}, "P3": {"Vzz_1e21_V_per_m2": -2.92, "asymmetry": 0.98}, "P4": {"Vzz_1e21_V_per_m2": 2.82, "asymmetry": 0.5}, "O1": {"Vzz_1e21_V_per_m2": 9.12, "asymmetry": 0.05, "Vzz_axis": "towards a neighbouring P", "isotope": "17O", "quadrupole_coupling_size_MHz": 5.64, "highest_NQR_line_MHz": 1.69}, "O2": {"Vzz_1e21_V_per_m2": 8.38, "asymmetry": 0.97, "Vzz_axis": "at 12° to its shortest bond (to P)", "isotope": "17O", "quadrupole_coupling_size_MHz": 5.19, "highest_NQR_line_MHz": 1.38}, "O3": {"Vzz_1e21_V_per_m2": 6.77, "asymmetry": 0.83, "Vzz_axis": "at 19° to its shortest bond (to P)", "isotope": "17O", "quadrupole_coupling_size_MHz": 4.19, "highest_NQR_line_MHz": 1.14}, "O4": {"Vzz_1e21_V_per_m2": 8.65, "asymmetry": 0.64, "Vzz_axis": "towards a neighbouring P", "isotope": "17O", "quadrupole_coupling_size_MHz": 5.35, "highest_NQR_line_MHz": 1.5}, "O5": {"Vzz_1e21_V_per_m2": 9.33, "asymmetry": 0.11, "Vzz_axis": "towards a neighbouring P", "isotope": "17O", "quadrupole_coupling_size_MHz": 5.78, "highest_NQR_line_MHz": 1.73}, "O6": {"Vzz_1e21_V_per_m2": 9.63, "asymmetry": 0.46, "Vzz_axis": "towards a neighbouring P", "isotope": "17O", "quadrupole_coupling_size_MHz": 5.96, "highest_NQR_line_MHz": 1.72}, "O7": {"Vzz_1e21_V_per_m2": 7.85, "asymmetry": 0.91, "Vzz_axis": "towards a neighbouring P", "isotope": "17O", "quadrupole_coupling_size_MHz": 4.86, "highest_NQR_line_MHz": 1.3}, "O8": {"Vzz_1e21_V_per_m2": 9.47, "asymmetry": 0.37, "Vzz_axis": "towards a neighbouring P", "isotope": "17O", "quadrupole_coupling_size_MHz": 5.86, "highest_NQR_line_MHz": 1.71}, "O9": {"Vzz_1e21_V_per_m2": 10.0, "asymmetry": 0.09, "Vzz_axis": "towards a neighbouring P", "isotope": "17O", "quadrupole_coupling_size_MHz": 6.2, "highest_NQR_line_MHz": 1.86}, "O10": {"Vzz_1e21_V_per_m2": 9.35, "asymmetry": 0.2, "Vzz_axis": "at 15° to its shortest bond (to P)", "isotope": "17O", "quadrupole_coupling_size_MHz": 5.79, "highest_NQR_line_MHz": 1.72}, "O11": {"Vzz_1e21_V_per_m2": 7.17, "asymmetry": 0.92, "Vzz_axis": "towards a neighbouring P", "isotope": "17O", "quadrupole_coupling_size_MHz": 4.44, "highest_NQR_line_MHz": 1.19}, "O12": {"Vzz_1e21_V_per_m2": 9.64, "asymmetry": 0.37, "Vzz_axis": "at 13° to its shortest bond (to P)", "isotope": "17O", "quadrupole_coupling_size_MHz": 5.97, "highest_NQR_line_MHz": 1.74}, "O13": {"Vzz_1e21_V_per_m2": 9.54, "asymmetry": 0.89, "Vzz_axis": "towards a neighbouring P", "isotope": "17O", "quadrupole_coupling_size_MHz": 5.91, "highest_NQR_line_MHz": 1.59}, "O14": {"Vzz_1e21_V_per_m2": 9.91, "asymmetry": 0.15, "Vzz_axis": "towards a neighbouring P", "isotope": "17O", "quadrupole_coupling_size_MHz": 6.13, "highest_NQR_line_MHz": 1.83}, "O15": {"Vzz_1e21_V_per_m2": 10.3, "asymmetry": 0.48, "Vzz_axis": "towards a neighbouring P", "isotope": "17O", "quadrupole_coupling_size_MHz": 6.37, "highest_NQR_line_MHz": 1.83}, "O16": {"Vzz_1e21_V_per_m2": 9.53, "asymmetry": 0.26, "Vzz_axis": "at 16° to its shortest bond (to P)", "isotope": "17O", "quadrupole_coupling_size_MHz": 5.9, "highest_NQR_line_MHz": 1.75}}}, "ground_state": {"method": "r²SCAN+U", "program": "dft", "energy_above_hull_meV_per_atom": 78, "magnetic_order": "ferrimagnetic"}, "notes_on_the_results": {"notes": ["By Löwdin's projections, O14's p orbital along the axis of Vzz holds 1.57 electrons, and the two across it 1.79 each on average; O15's p orbital along the axis of Vzz holds 1.57 electrons, and the two across it 1.80 each on average; O9's p orbital along the axis of Vzz holds 1.57 electrons, and the two across it 1.79 each on average. These counts move charge from anions to cations, so they compare only between sites with like neighbours, and to about 0.03 electron. In our tests such counts followed large changes of a gradient, but not always those of about 10%.", "Where the asymmetry is near 1, Vzz's sign and axis say little.", "The remaining notes are on the crystal's structure and ground state.", "The crystal's relaxation moved far from the starting structure.", "The electrons with a U may settle in several states, and this is the lowest that a search found in this cell."]}, "run_times": {"this_property": ["r²SCAN+U single point with electric field gradients (49 atoms, 96 k-points, spin-polarised): 8.9 min on 16 vCPUs (Intel Xeon).", "r²SCAN+U single point (49 atoms, 96 k-points, spin-polarised): 16 min on 16 vCPUs (Intel Xeon).", "Together these used 6.5 vCPU-hours."]}}